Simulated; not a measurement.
{"formula": "NbCoNi6", "space_group": "C2/m", "property": "magnetic ground state among collinear orders", "method": {"name": "r²SCAN", "program": "dft", "known_error": "On metals of V to Ni other than oxides and halides in our tests, it told rightly whether a magnet has a net moment or is an antiferromagnet in 82 of 96, made strong magnets' net moments 14% too large on average, and gave moments to 13 of 22 that have no magnetic order. Its competing phases and elements may have used any of our builds. Put on one zero, their energies agreed within 0.13 meV per atom in nine of ten, but about one magnetic run in fifty ended in another state."}, "notes": ["The moments are spins alone, and a site's is that within a sphere whose radius is about 0.4 of its atom's shortest bond.", "A label such as Ni1 counts that element's sites, in the structure's order.", "Moments that are too large can reverse the polarisation's sign, as they do in iron.", "r²SCAN puts the magnetic metals Cr, Fe and Co too low in energy beside many of their compounds, so one that has been made can seem unstable, most of all where that element is among its competing phases.", "In our tests r²SCAN made most magnetic metals' net moments too large, a few by over half. A weak moment can be several times too large, and even a large one may not be real."], "caution": "Some of these results are doubtful; see the notes after them.", "structure": {"cell": {"a": 7.956, "b": 3.563, "c": 7.166, "beta": 116.46}, "sites": [["Nb", "2a", 0, 0, 0], ["Co", "2c", 0, 0, 0.5], ["Ni", "4i", 0.2459, 0, 0.8631], ["Ni", "4i", 0.2535, 0, 0.3843], ["Ni", "4i", 0.4978, 0, 0.2537]], "relaxed_in": "r²SCAN", "starting_structure": "a calculated one from the Alexandria database"}, "values": {"magnetic_order": "ferromagnetic", "kind_of_order_is_decided_in_this_method": false, "net_moment_μB_per_formula_unit": 3.89, "magnetisation_T": 0.5, "site_moments_μB": {"Nb": -0.04, "Co": 2.15, "Ni1": 0.21, "Ni2": 0.59, "Ni3": 0.26}, "spin_polarisation_at_fermi_level_percent": -39, "list_of_orders": [{"order": "parallel spins", "energy_meV_per_magnetic_atom": 0}, {"order": "spins opposed in none of the Co–Co pairs at 3.56 Å, none at 4.36 Å, all at 6.70 Å and all at 7.17 Å", "energy_meV_per_magnetic_atom": 3.3}, {"order": "spins opposed in half of the Co–Co pairs at 3.56 Å, 1/4 at 4.36 Å, 1/4 at 6.70 Å and none at 7.17 Å", "energy_meV_per_magnetic_atom": 23}, {"order": "spins opposed in all of the Co–Co pairs at 3.56 Å, half at 4.36 Å, half at 6.70 Å and all at 7.17 Å", "energy_meV_per_magnetic_atom": 42}]}, "ground_state": {"method": "r²SCAN", "program": "dft", "energy_above_hull_meV_per_atom": 59}, "notes_on_the_results": {"notes": ["By their coarse meshes of k-points, the list's energies can be several meV off.", "The polarisation is averaged over about 0.1 eV, and is negative since it favours the minority spin.", "The magnetic order is undecided, since the lowest states are too close to rank with confidence. One of them has opposed spins and no net moment, and the values are for another.", "This is the lowest state found from ten collinear starts. The list's distances and energies, per magnetic atom, are from rougher runs with fewer k-points, on the structure relaxed from parallel spins. With the two compared states relaxed and with the full k-points, the best other state lies 3.1 meV per magnetic atom higher. The list leaves out further states, from +42 up. The atoms that count as magnetic here are all of the Co and 1/3 of the Ni."]}}